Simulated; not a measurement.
{"formula": "BaNiF5", "space_group": "P2_12_12_1", "property": "Bader charges", "method": {"name": "r²SCAN+U (U = 2.4 eV on Ni), with Bader's analysis of the density", "program": "our DFT code", "known_error": "In our tests on over 100 crystals, our DFT code's and VASP's mean charges of an element differed by 0.01 e in the median, and by about 0.3 e at most, in perchlorates, where our DFT code's match a calculation with all the electrons."}, "notes": ["Sites are numbered by element in the order of the structure's list, and are given only where an element's atoms differ by 0.05 e or more.", "A Bader charge is not an oxidation state: in a salt it's usually smaller, and in an alloy it also counts how the atoms share the space.", "Our own script averages the atoms' charges, and gives any maximum of the density on a bond between two like atoms of a non-metal or metalloid to those atoms.", "The remaining notes are on the crystal's structure and ground state.", "In our tests on five chlorides and bromides, the gap in r²SCAN with a U was up to 1.5 eV too narrow. We have tested no fluoride, whose gap may be several eV too narrow.", "r²SCAN+U can choose the wrong magnetic order, or give one to a crystal that really has none."], "structure": {"cell": {"a": 4.801, "b": 5.72, "c": 13.809}, "sites": [["Ba", "4a", 0.2295, 0.1433, 0.1599], ["Ni", "4a", 0.1562, 0.1313, 0.4166], ["F", "4a", 0.0055, 0.8983, 0.4859], ["F", "4a", 0.0451, 0.8737, -0.0009], ["F", "4a", 0.1402, 0.6343, 0.1645], ["F", "4a", 0.1892, 0.1038, 0.8269], ["F", "4a", 0.208, 0.6298, 0.844]], "relaxed_in": "r²SCAN+U (U = 2.4 eV on Ni)", "starting_structure": "a guess, made by putting other elements into another crystal's structure, and relaxing or resizing it with learned potentials"}, "values": {"mean_charges_e": {"Ba": 1.76, "Ni": 1.73, "F": -0.7}, "charges_of_unlike_sites_e": {"F1": -0.66, "F2": -0.68, "F3": -0.68, "F4": -0.78, "F5": -0.7}, "mean_basin_volumes_Å3": {"Ba": 22.7, "Ni": 7.1, "F": 13.0}}, "ground_state": {"method": "r²SCAN+U", "program": "our DFT code", "energy_above_hull_meV_per_atom": 0, "magnetic_order": "ferromagnetic"}, "run_times": {"this_property": ["Our DFT code, r²SCAN+U single point with Bader charges (28 atoms, 120 k-points, spin-polarised): 2.9 min on 16 vCPUs (AMD EPYC)."]}}